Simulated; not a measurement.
{"material": "amorphous La₅₄Hf₄₆ oxynitride with 15% N", "nominal_atomic_percent": {"Hf": 17.63, "La": 20.7, "N": 9.25, "O": 52.42}, "how_its_cells_were_made": "The learned potential PET-MAD-S 1.6 cooled 6 melts of about 100 atoms (starting temperature 4400 to 4500 K) at 97 to 99 K/ps, with its pressure corrected to DFT's, to 45% of their starting temperature, and then to 300 K in a few ps. VASP, in r²SCAN+rVV10 without spin, then relaxed each glass's atoms and volume at 0 K. Springs kept the hot anions from pairing. So fast a quench leaves more disorder than a real glass has, and the composition may really crystallise or unmix.", "cells": 6, "density": {"method": "The volume that VASP's r²SCAN+rVV10 gave after the learned potential's quench.", "known_error": "It was 4% from the measured density (root mean square) in 45 oxide glasses and dense films.", "g_per_cm3": 7.68}, "thermal_conductivity": {"method": "Calculated by the harmonic theory of Allen and Feldman, in r²SCAN+rVV10 without spin, by our plane-wave PAW DFT code. That relaxed each cell's atoms again at its volume, to 0.003 eV/Å, and found its force constants by perturbation theory, at 500 eV and Γ. They were interpolated to 4×4×4 wavevectors, with the long-ranged forces of the Born charges. A mode's diffusivity sums its couplings to the others by the heat flux, and we gave that sum's delta function a Gaussian's standard deviation of 0.9 to 0.93 meV, which is four spacings of the lower half of the modes. The modes have Bose–Einstein statistics, and the structure is frozen at every temperature. Anharmonicity, the long free paths of sound waves, any electrons' heat and a film's interfaces are left out.", "known_error": "It usually reads low, and it failed its check on films. For about 55 bulk oxide glasses at room temperature, it gave a median 0.8 of the measured value, and 0.65 to 1.1 for eight in ten. About a quarter of those were measured as diffusivities, which we multiplied by our own heat capacities. For 19 oxide and nitride films the median was 0.8 too, but that range was 0.5 to 1.6, and it predicted the changes between one laboratory's films no better than assuming none. In–Zn and In–Ga–Zn oxides read 0.45 to 0.75, and no oxide of Hf or Zr could be checked. Other temperatures are nearly unchecked, and the cold values can be much lower still, as Si₃N₄'s was at 100 K.", "numerical_tests": "In tests on three to fourteen oxide cells each, other k-points, a higher cutoff or HSE06 moved the value at 300 K by under 2%. Twice the atoms moved Al₂O₃'s by 2%, and SiO₂'s by −1 ± 8%. VASP's force constants, with our own sum, agreed within 3% in two cells.", "cautions": ["Some of these results are doubtful; see the notes after them."], "at_300_k_w_per_m_k": 0.749, "its_standard_error_over_the_cells": 0.02, "by_cell_at_300_k_w_per_m_k": {"1": 0.78, "2": 0.738, "3": 0.73, "4": 0.69, "5": 0.824, "6": 0.73}, "thermal_diffusivity_at_300_k_mm2_per_s": 0.337, "by_temperature_w_per_m_k": {"100 K": 0.416, "150 K": 0.549, "200 K": 0.642, "250 K": 0.705, "300 K": 0.749, "400 K": 0.801, "500 K": 0.828, "600 K": 0.845}, "notes_on_the_results": {"cautions": ["In cell 2, the Bragg reflections are near or over our limit for a glass, so there may be some crystalline order.", "In cells 2, 3 and 5, some interpolated modes away from Γ are imaginary, and are left out."]}}, "minimum_thermal_conductivity": {"method": "Cahill and Pohl's formula, for comparison, with the speeds of sound from Voigt's averages of VASP's r²SCAN+rVV10 elastic constants. For those a learned potential proposed how the ions follow a strain.", "known_error": "For about 75 oxides and nitrides, the value at 300 K was a median 1.0 times the measured one, and 0.7 to 1.6 for eight in ten. Such cells' Young's moduli average about a fifth under the measured ones, so the speeds are probably a tenth low.", "longitudinal_and_transverse_speeds_km_per_s": [4.37, 2.22], "at_300_k_w_per_m_k": 0.74, "at_high_temperature_w_per_m_k": 0.8}, "thermodynamics": {"method": "Our harmonic sums over the same r²SCAN+rVV10 modes of our DFT code, at constant volume.", "known_error": "They weren't checked against measurements. They leave out anharmonicity, expansion, the glass transition and the configurational entropy.", "heat_capacity_j_per_g_k": {"100 K": 0.14, "150 K": 0.198, "200 K": 0.239, "250 K": 0.269, "300 K": 0.289, "400 K": 0.314, "500 K": 0.328, "600 K": 0.336}, "vibrational_entropy_at_300_k_j_per_k_and_mole_of_atoms": 24.0, "zero_point_energy_mev_per_atom": 57.0}, "vibrations": {"method": "Our sums over the same harmonic r²SCAN+rVV10 modes and Allen–Feldman diffusivities of our DFT code, with the cells pooled. A participation ratio is 1 where all atoms share a mode's energy equally.", "known_error": "They weren't checked against measurements. In four cells of various glasses, VASP's wavenumbers agreed within about 5 cm⁻¹ (root mean square). So small a cell describes the lowest band poorly, and overstates a localised mode's participation ratio.", "columns": ["per cent of the modes", "their mean diffusivity in mm²/s", "per cent of the conductivity at 300 K", "their mean participation ratio at Γ", "per cent of the infrared intensity at Γ, by the Born charges of every cell"], "by_wavenumber_per_cm": {"0 to 50": [3.0, 0.739, 8.1, 0.23, 0.3], "50 to 100": [11.3, 0.456, 18.7, 0.27, 1.4], "100 to 150": [12.7, 0.384, 17.3, 0.3, 3.4], "150 to 200": [10.6, 0.298, 10.9, 0.35, 6.2], "200 to 250": [8.2, 0.223, 6.1, 0.36, 9.3], "250 to 300": [7.9, 0.267, 6.7, 0.33, 19.9], "300 to 350": [7.6, 0.318, 7.2, 0.3, 16.8], "350 to 400": [7.2, 0.316, 6.4, 0.31, 13.9], "400 to 450": [6.7, 0.306, 5.3, 0.29, 8.0], "450 to 500": [6.3, 0.296, 4.5, 0.28, 6.7], "500 to 550": [5.6, 0.296, 3.7, 0.27, 5.1], "550 to 600": [4.4, 0.298, 2.7, 0.26, 3.7], "600 to 650": [2.6, 0.292, 1.4, 0.22, 2.0], "650 to 700": [2.5, 0.14, 0.6, 0.14, 1.3], "700 to 750": [2.3, 0.094, 0.3, 0.1, 1.1], "750 to 800": [0.8, 0.034, 0.0, 0.04, 0.4], "800 to 850": [0.2, 0.028, 0.0, 0.02, 0.3], "850 to 900": [0.1, 0.042, 0.0, 0.01, 0.2]}}, "dielectric_response": {"method": "Perturbation theory in r²SCAN+rVV10 by our DFT code, on a shifted 2×2×2 mesh, with the ions' part from the harmonic modes at Γ. One soft mode can dominate that part in a cell, so these are medians over every cell.", "known_error": "These weren't themselves checked against measurements. In 356 oxide cells both constants were a median 2% above those of a method in VASP, whose static constant erred by about 25% against measured oxides. That one was 1.6 to 1.8 times too high for five of nine films with much La or Zr, and only 0.4 to 0.6 of the four highest measured constants, those of Nb₂O₅, SrTa₂O₆, LaLuO₃ and a bismuth borate.", "electronic_dielectric_constant": 4.72, "static_dielectric_constant": 25.4, "mean_born_charges_e": {"Hf": 4.61, "La": 4.18, "N": -3.17, "O": -2.65}}, "run_times": ["r²SCAN+rVV10 relaxation, perturbation theory with a field and Allen–Feldman sums in our DFT code, 6 runs (99 to 102 atoms): 577 to 1,061 s each on 16 vCPUs (AMD EPYC)."]}